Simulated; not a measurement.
{"material": "amorphous La₂O₃", "defect": "Mn in place of La", "method": "These results are calculated by density functional theory, in the hybrid HSE06 unless a key names another functional. The film is modelled by 6 periodic cells, with no surface, which were chosen from 9 for a low energy and a wide gap. First the learned potential PET-MAD-S 1.6 quenched them from the melt at about 400 K/ps, with springs to keep hot anions from pairing. r²SCAN then aged each by keeping whichever of over 100 local disturbances lowered it, and r²SCAN+rVV10 relaxed it to zero stress. Plain r²SCAN then relaxed its atoms once more. Each site is a random La atom of a cell. The film only relaxes about the defect, and isn't melted or annealed with it, so an impurity that was there during growth may be bonded otherwise. Our plane-wave PAW DFT code relaxed each charge at fixed volume and spin, first in r²SCAN (500 eV) from distorted starts and from the neighbouring charges' structures, and then in HSE06 (450 eV) from the best of those, at Γ. Spin–orbit coupling and zero-point motion are left out. Charged cells have Kumagai and Oba's correction, and vertical levels that of Gake et al., both in our own code, with the film's dielectric constants from perturbation theory in r²SCAN, at Γ in one to three of its cells.", "known_error": "In our tests, mostly on vacancies, H and main-group guests in oxides and nitrides, a site's thermodynamic level in HSE06 moved by 0.05 eV in VASP at the same structures (root mean square), by 0.2 in a cell four times as large, and by 0.2 with 60% more starts, which moved a mean of six sites by 0.1. Most hardly moved, and a few by 1 eV or more. Those starts moved HSE06's vertical levels by 0.4 eV, and formation energies in both HSE06 and r²SCAN by 0.2, apart from two sites in Si₃N₄. Where we compared them, HSE06's gaps of such cells lay from about 1.5 eV under measured ones (SiO₂ and AlN) to about 1 over (Nb₂O₅), so whether a level near an edge is in a real film's gap isn't settled.", "check_against_measurements": "In HSE06, eleven vertical levels in amorphous oxides were 0.9 eV from measured absorption, photoemission and detrapping energies (root mean square), which misses our bar of 0.6, though an absorption also has the attraction that these leave out. The error in a change was 1.2 eV, against 2.1 for predicting none. HSE06's thermodynamic levels in two silicate glasses failed against redox potentials in melts: under 80% of pairs were in order, and changes were worse than predicting none. A melt compensates each charge and these cells don't, and the errors follow the defect's charge, by about 1 eV for each unit.", "definitions": "A level is the Fermi level at which two relaxed charges are equal in energy, whatever barrier lies between them. A vertical level keeps the atoms of its first charge, and has no attraction between electron and hole. Each method's edges are its own highest filled and lowest empty levels of the same cell with nothing added. They can be tail states, and they and the film's own traps can lie on the miscoordinated atoms that a fast quench leaves. U is the level at which a charge gains an electron less that at which it loses one. It is given only at sites where every carrier is on or beside the defect, and the spin on the Mn changes in both steps with no bond between anions made or broken, so its mean needn't be the difference of the mean levels. A carrier counts as spread if under about half of it lies in a sphere of 15 atoms' volume. So small a cell can't hold a shallow, hydrogen-like state. A state with no unpaired electron is spin-restricted. Each method has its own state of each charge, which is the lowest that it found, except that one with a spread carrier has to be 0.7 eV lower to count, and one with a carrier trapped elsewhere 0.5 eV. Charges that weren't tried can be lower, as the film itself can trap further carriers. A bond is any contact within 0.45 Å of the covalent radii's sum that no third atom bridges at over 80°. Formation energies have the Fermi level at the method's own valence edge, and exchange atoms with δ-Mn and double hcp La. They leave out what the glass itself gained, where undoing the defect shows a gain. If the Mn held all the change, its formal valence would be the charge plus 3. An atom's spin or share is that in its Voronoi cell.", "charges_tried": ["+2", "+1", "0", "−1"], "site": "1 of 6", "place_angstrom": [10.15, 3.08, 11.61], "bonds_of_the_La_that_was_there_in_r2scan": "O at 2.39, O at 2.40, O at 2.44, O at 2.48, O at 2.48, O at 2.64 Å", "the_host_cells_atoms_by_number_of_bonds_in_r2scan": {"La": {"5": 2, "6": 22, "7": 17, "8": 1}, "O": {"3": 2, "4": 44, "5": 15, "6": 2}}, "structure_before_relaxing_made_from_the_r2scan_host": {"lattice_angstrom": [[12.027, 0.23, 0.23], [0.225, 12.414, -0.317], [0.245, -0.328, 12.133]], "positions_angstrom": {"La1": [8.21, 11.82, 6.51], "La2": [6.06, 0.1, 10.28], "La3": [2.31, 11.12, 9.7], "La4": [4.23, 10.18, 3.52], "La5": [5.82, 3.58, 11.82], "La6": [10.24, 11.91, 10.28], "La7": [8.06, 4.83, 2.61], "La8": [2.68, 5.59, 10.48], "La9": [1.64, 2.22, 10.28], "La10": [10.46, 7.85, 5.32], "La11": [8.44, 8.94, 8.68], "La12": [3.69, 0.41, 1.14], "La13": [8.68, 6.9, 11.78], "La14": [6.08, 7.59, 5.55], "La15": [1.89, 1.33, 4.78], "La16": [4.69, 2.47, 7.89], "La17": [1.86, 6.72, 3.96], "La18": [10.92, 2.04, 8.06], "La19": [7.89, 3.05, 5.91], "La20": [10.48, 9.98, 0.78], "La21": [12.02, 8.44, 9.94], "La22": [5.65, 0.74, 4.33], "La23": [10.21, 0.74, 4.25], "La24": [6.44, 10.21, 0.36], "La25": [6.69, 5.4, 8.74], "La26": [4.8, 11.11, 6.89], "La27": [12.77, 10.44, 3.64], "La28": [5.02, 7.0, 1.94], "La29": [11.16, 4.2, 4.68], "La30": [8.05, 9.98, 3.64], "La31": [2.45, 8.18, 7.1], "La32": [12.13, 0.87, 1.32], "La33": [2.09, 3.74, 1.67], "La34": [11.43, 6.48, 1.63], "La35": [10.75, 5.68, 8.29], "La36": [7.64, 1.15, 1.41], "La37": [1.79, 4.49, 6.97], "La38": [4.96, 8.41, 9.93], "La39": [-0.36, 10.62, 6.63], "La40": [4.68, 4.27, 4.52], "La41": [2.13, 8.89, 0.52], "O42": [6.67, 15.31, 3.55], "O43": [10.18, 0.83, 12.66], "O44": [6.18, 3.08, 9.66], "O45": [8.02, 11.68, 11.45], "O46": [12.71, 5.19, 3.24], "O47": [3.74, 9.72, 8.36], "O48": [10.08, 10.51, 5.04], "O49": [8.19, 8.41, 5.53], "O50": [3.61, -0.27, 5.23], "O51": [4.93, 5.98, 10.16], "O52": [11.24, 11.61, 2.31], "O53": [4.13, 9.05, 5.65], "O54": [0.99, 9.72, 8.24], "O55": [7.79, 3.27, 0.75], "O56": [0.81, 8.76, 5.38], "O57": [8.37, 9.17, 1.33], "O58": [9.26, 3.05, 3.93], "O59": [9.66, 4.15, 6.99], "O60": [2.84, 3.67, 8.86], "O61": [6.36, 1.2, 6.61], "O62": [0.34, 0.31, 9.21], "O63": [3.15, 6.08, 5.79], "O64": [12.26, -0.14, 5.5], "O65": [0.18, 1.83, 3.12], "O66": [6.65, 5.93, 0.74], "O67": [6.82, 10.91, 8.23], "O68": [5.76, 1.3, 12.34], "O69": [12.46, 2.97, 6.36], "O70": [11.65, 3.73, 9.54], "O71": [9.92, 6.11, 3.69], "O72": [10.47, 8.05, 7.76], "O73": [12.19, 3.25, 0.33], "O74": [6.25, 5.93, 3.83], "O75": [5.4, -0.7, 2.39], "O76": [9.75, 11.13, 8.1], "O77": [3.37, 2.08, 2.91], "O78": [2.57, 8.07, 10.4], "O79": [2.37, 11.26, 1.96], "O80": [3.37, 2.91, 5.96], "O81": [1.17, 6.3, 8.57], "O82": [11.95, 6.03, 6.03], "O83": [6.0, 8.74, 3.21], "O84": [3.52, 5.35, 2.78], "O85": [7.18, 8.46, 10.69], "O86": [1.92, 6.2, 12.65], "O87": [3.96, 0.41, 8.9], "O88": [8.23, 12.45, 3.33], "O89": [9.57, 5.42, 0.74], "O90": [2.79, 8.46, 2.81], "O91": [9.47, 1.61, 9.86], "O92": [2.41, 12.83, 11.41], "O93": [6.44, 10.93, 5.06], "O94": [6.06, 4.38, 6.74], "O95": [6.32, 7.57, 7.95], "O96": [8.83, 6.16, 9.56], "O97": [11.71, 8.67, 2.54], "O98": [3.4, 3.55, 11.76], "O99": [4.47, 8.76, 0.38], "O100": [9.95, 9.49, 10.46], "O101": [0.57, 10.22, 11.31], "O102": [11.13, 7.52, 11.95], "O103": [4.73, -1.43, 11.38], "O104": [9.4, 1.2, 6.42], "Mn105": [10.15, 3.08, 11.61]}}, "gap_in_hse06_ev": 4.92, "gap_in_r2scan_ev": 3.86, "levels": [{"charges": "+2/+1", "above_valence_edge_in_hse06_ev": 1.37, "below_conduction_edge_in_hse06_ev": 3.55, "above_valence_edge_in_r2scan_ev": 1.0}, {"charges": "+1/0", "above_valence_edge_in_hse06_ev": 0.84, "below_conduction_edge_in_hse06_ev": 4.08, "above_valence_edge_in_r2scan_ev": 0.83}, {"charges": "0/−1", "above_valence_edge_in_hse06_ev": 2.37, "below_conduction_edge_in_hse06_ev": 2.55, "above_valence_edge_in_r2scan_ev": 2.02}, {"charges": "+2/0", "above_valence_edge_in_hse06_ev": 1.11, "below_conduction_edge_in_hse06_ev": 3.81, "above_valence_edge_in_r2scan_ev": 0.92}], "vertical_levels": [{"from_charge": "+2", "to_charge": "+1", "above_valence_edge_in_hse06_ev": 3.16, "below_conduction_edge_in_hse06_ev": 1.76}, {"from_charge": "+1", "to_charge": "+2", "above_valence_edge_in_hse06_ev": -0.28, "below_conduction_edge_in_hse06_ev": 5.2, "notes_on_hse06": ["Here it lies within the valence band."]}, {"from_charge": "+1", "to_charge": "0", "above_valence_edge_in_hse06_ev": 3.3, "below_conduction_edge_in_hse06_ev": 1.62}, {"from_charge": "0", "to_charge": "−1", "above_valence_edge_in_hse06_ev": 4.64, "below_conduction_edge_in_hse06_ev": 0.28}, {"from_charge": "−1", "to_charge": "0", "above_valence_edge_in_hse06_ev": 0.49, "below_conduction_edge_in_hse06_ev": 4.43}], "u_by_charge_in_hse06_ev": {"+1": -0.53, "0": 1.53}, "gained_by_the_glass_itself_in_hse06_ev": 0.26, "gained_by_the_glass_itself_in_r2scan_ev": 0.03, "states_in_hse06": [{"charge": "+2", "unpaired_electrons": 2, "carriers": "on or beside the defect", "lowest_of_the_charges_tried_at_fermi_levels": "below 1.11 eV", "formation_energy_in_r2scan_ev": 2.14, "correction_included_in_hse06_ev": 0.02, "bonds_of_the_added_Mn": "O at 1.67, O at 1.68, O at 1.69, O at 1.71 Å", "atoms_with_most_spin": [{"atom": "Mn105", "spin": 1.78}], "other_minima": [{"uncorrected_energy_over_this_in_hse06_ev": 0.54, "unpaired_electrons": 4, "carriers": "some trapped elsewhere in the film"}], "unpaired_electrons_tried_in_either_method": [0, 2, 4], "starts": {"HSE06": 2, "r²SCAN": 17}, "largest_force_ev_per_angstrom": 0.031, "relaxed_positions_of_atoms_that_moved_over_0.15_angstrom": {"La1": [8.33, 12.05, 6.66], "La2": [6.13, -0.02, 10.42], "La3": [2.65, 11.25, 9.67], "La5": [5.6, 3.75, 11.6], "La6": [11.07, 12.16, 10.13], "La7": [7.91, 4.7, 2.74], "La8": [2.72, 5.75, 10.36], "La9": [1.46, 2.46, 10.27], "La10": [10.42, 7.57, 5.14], "La12": [3.78, 0.58, 1.2], "La15": [1.88, 1.18, 4.82], "La18": [10.84, 2.24, 7.91], "La20": [9.89, 10.41, 0.47], "La21": [12.22, 8.59, 10.16], "La23": [10.19, 0.58, 4.25], "La24": [6.26, 10.15, 0.59], "La25": [6.92, 5.32, 8.61], "La26": [5.01, 11.08, 6.9], "La27": [12.73, 10.22, 3.59], "La29": [11.2, 4.03, 4.36], "La32": [12.26, 0.49, 1.42], "La34": [11.38, 6.6, 1.44], "La35": [10.74, 5.84, 8.33], "La36": [7.9, 1.19, 1.31], "La37": [1.67, 4.38, 6.99], "La38": [5.14, 8.32, 9.88], "La39": [-0.4, 10.38, 6.62], "La40": [4.54, 4.19, 4.53], "La41": [2.32, 9.09, 0.4], "O43": [10.29, 0.16, 12.71], "O45": [7.9, 11.51, 11.78], "O46": [12.65, 5.22, 2.99], "O47": [3.93, 9.76, 8.38], "O48": [9.79, 10.79, 5.24], "O49": [8.18, 8.14, 5.24], "O51": [5.1, 5.89, 10.15], "O52": [11.15, 11.23, 2.33], "O54": [1.08, 9.86, 8.33], "O55": [8.93, 3.33, 0.86], "O56": [0.94, 8.72, 5.44], "O57": [8.22, 9.13, 1.39], "O59": [9.25, 4.2, 7.5], "O61": [6.43, 1.33, 6.56], "O62": [0.76, 0.53, 9.32], "O63": [2.99, 6.08, 5.8], "O64": [12.25, -0.4, 5.42], "O66": [6.71, 5.69, 0.79], "O67": [7.07, 10.96, 8.34], "O68": [5.93, 1.49, 12.36], "O69": [12.33, 2.83, 6.19], "O70": [12.09, 3.94, 8.91], "O71": [9.78, 5.85, 3.37], "O72": [10.47, 8.26, 7.56], "O73": [11.76, 3.58, 0.4], "O75": [5.15, -0.74, 2.52], "O76": [10.27, 12.26, 8.02], "O78": [2.79, 8.17, 10.28], "O81": [1.17, 6.5, 8.57], "O82": [11.67, 5.8, 5.99], "O85": [7.32, 8.59, 10.79], "O86": [1.54, 6.63, 12.24], "O87": [4.23, 0.34, 8.95], "O88": [8.24, 12.42, 3.0], "O89": [9.99, 5.34, -0.47], "O91": [10.32, 2.38, 10.56], "O92": [2.41, 13.26, 11.68], "O93": [6.64, 11.05, 5.13], "O96": [8.83, 6.59, 9.48], "O97": [11.72, 8.12, 3.19], "O98": [3.27, 3.83, 11.8], "O99": [4.55, 8.56, 0.28], "O100": [10.27, 9.97, 10.12], "O101": [0.84, 10.38, 11.29], "O102": [10.74, 7.86, 12.01], "O103": [4.58, -1.35, 11.52], "O104": [9.37, 1.46, 6.23], "Mn105": [10.42, 3.35, 11.91]}}, {"charge": "+1", "unpaired_electrons": 3, "carriers": "on or beside the defect", "formation_energy_in_r2scan_ev": 3.14, "correction_included_in_hse06_ev": -0.07, "bonds_of_the_added_Mn": "O at 1.77, O at 1.89, O at 1.91, O at 1.91, O at 1.97 Å", "atoms_with_most_spin": [{"atom": "Mn105", "spin": 2.92}], "unpaired_electrons_tried_in_either_method": [1, 3], "starts": {"HSE06": 2, "r²SCAN": 14}, "largest_force_ev_per_angstrom": 0.01, "relaxed_positions_of_atoms_that_moved_over_0.15_angstrom": {"La1": [8.28, 12.11, 6.61], "La2": [6.14, -0.2, 10.47], "La3": [2.51, 11.29, 9.7], "La4": [4.13, 10.12, 3.63], "La5": [5.96, 3.56, 11.68], "La6": [10.84, 12.26, 10.2], "La8": [2.83, 5.64, 10.44], "La9": [1.09, 2.45, 10.32], "La10": [10.41, 7.65, 5.1], "La14": [6.1, 7.39, 5.57], "La16": [4.61, 2.37, 8.03], "La18": [10.73, 2.31, 7.93], "La19": [7.83, 3.22, 5.76], "La20": [9.94, 10.31, 0.41], "La21": [12.19, 8.61, 10.03], "La24": [6.29, 10.03, 0.65], "La25": [6.88, 5.39, 8.59], "La26": [4.98, 10.99, 6.92], "La27": [12.67, 10.3, 3.55], "La29": [11.19, 4.06, 4.43], "La32": [12.23, 0.72, 1.4], "La35": [10.75, 5.9, 8.2], "La37": [1.69, 4.38, 7.05], "La39": [-0.41, 10.46, 6.64], "O43": [10.25, 1.0, 12.79], "O44": [6.26, 3.17, 9.49], "O45": [8.11, 11.43, 11.87], "O46": [12.67, 5.2, 3.08], "O48": [9.78, 10.77, 5.25], "O49": [8.17, 8.18, 5.22], "O51": [5.04, 6.02, 9.96], "O52": [11.09, 11.41, 2.21], "O53": [4.28, 8.97, 5.68], "O54": [1.08, 9.87, 8.28], "O55": [8.11, 3.2, 0.58], "O58": [9.22, 3.02, 3.76], "O59": [9.29, 4.24, 7.35], "O60": [2.8, 3.61, 9.01], "O61": [6.39, 1.42, 6.56], "O62": [0.57, 0.48, 9.31], "O63": [2.98, 6.07, 5.84], "O64": [12.22, -0.36, 5.42], "O65": [0.13, 1.69, 3.18], "O67": [7.09, 10.93, 8.3], "O69": [12.33, 2.86, 6.24], "O70": [11.99, 4.02, 8.87], "O71": [9.82, 5.89, 3.5], "O72": [10.49, 8.3, 7.6], "O73": [11.86, 3.37, 0.51], "O74": [6.16, 5.88, 3.7], "O75": [5.22, -0.72, 2.51], "O76": [10.15, 12.32, 8.07], "O81": [1.17, 6.51, 8.53], "O82": [11.75, 5.89, 5.94], "O83": [5.89, 8.82, 3.0], "O85": [7.3, 8.55, 10.82], "O86": [1.72, 6.36, 12.43], "O87": [4.26, 0.26, 8.97], "O89": [9.75, 5.09, 0.48], "O91": [10.44, 2.4, 10.62], "O92": [2.42, 13.14, 11.53], "O93": [6.57, 11.03, 5.16], "O94": [6.12, 4.82, 6.49], "O95": [6.5, 7.64, 7.94], "O96": [8.87, 6.52, 9.5], "O97": [11.68, 8.22, 3.14], "O98": [3.7, 3.96, 11.99], "O99": [4.45, 8.56, 0.29], "O100": [10.21, 9.98, 10.11], "O101": [0.63, 10.52, 11.25], "O102": [10.87, 7.8, 11.96], "O103": [4.64, -1.47, 11.53], "O104": [9.33, 1.53, 6.21], "Mn105": [10.23, 2.91, 12.31]}}, {"charge": "0", "unpaired_electrons": 4, "carriers": "on or beside the defect", "lowest_of_the_charges_tried_at_fermi_levels": "above 1.11 eV and below 2.37 eV", "formation_energy_in_r2scan_ev": 3.97, "bonds_of_the_added_Mn": "O at 1.89, O at 1.90, O at 1.94, O at 1.94 Å", "atoms_with_most_spin": [{"atom": "Mn105", "spin": 3.79}], "unpaired_electrons_tried_in_either_method": [0, 2, 4], "starts": {"HSE06": 1, "r²SCAN": 14}, "largest_force_ev_per_angstrom": 0.035, "relaxed_positions_of_atoms_that_moved_over_0.15_angstrom": {"La1": [8.34, 12.26, 6.66], "La2": [6.16, -0.17, 10.53], "La3": [2.7, 11.21, 9.6], "La4": [4.01, 10.09, 3.69], "La5": [5.85, 3.67, 11.63], "La6": [11.12, 12.29, 10.11], "La7": [7.9, 4.67, 2.52], "La8": [2.87, 5.72, 10.41], "La9": [1.16, 2.56, 10.36], "La10": [10.18, 7.3, 5.18], "La12": [3.76, 0.63, 1.24], "La13": [8.52, 6.92, 11.9], "La14": [6.04, 7.29, 5.6], "La15": [1.86, 1.11, 4.86], "La17": [1.63, 6.6, 4.1], "La18": [10.72, 2.37, 7.92], "La19": [7.9, 3.42, 5.67], "La20": [9.76, 10.44, 0.38], "La21": [12.33, 8.6, 10.27], "La23": [10.14, 0.49, 4.16], "La24": [6.21, 10.1, 0.75], "La25": [7.04, 5.31, 8.61], "La26": [5.11, 11.02, 6.89], "La27": [12.62, 10.05, 3.58], "La28": [4.81, 6.85, 1.99], "La29": [11.14, 3.82, 4.37], "La32": [12.28, 0.39, 1.46], "La34": [11.53, 6.61, 1.31], "La35": [10.81, 5.95, 8.31], "La36": [7.97, 1.29, 1.36], "La37": [1.7, 4.33, 7.02], "La38": [5.22, 8.29, 9.87], "La39": [-0.42, 10.32, 6.61], "La40": [4.52, 4.12, 4.49], "La41": [2.43, 9.22, 0.35], "O42": [6.66, 15.35, 3.37], "O43": [10.31, 0.12, 12.75], "O44": [6.29, 3.14, 9.49], "O45": [7.89, 11.46, 11.91], "O46": [12.48, 5.14, 3.07], "O47": [4.01, 9.75, 8.36], "O48": [9.72, 10.91, 5.29], "O49": [8.06, 8.17, 5.2], "O50": [3.73, -0.33, 5.37], "O51": [5.17, 5.93, 10.04], "O52": [11.07, 11.1, 2.31], "O53": [4.34, 8.96, 5.72], "O54": [1.11, 9.86, 8.3], "O55": [8.24, 3.32, 0.3], "O56": [1.03, 8.73, 5.48], "O57": [8.22, 9.12, 1.45], "O58": [9.32, 2.68, 3.24], "O59": [9.21, 4.26, 7.56], "O60": [2.87, 3.67, 9.01], "O61": [6.45, 1.53, 6.49], "O62": [0.9, 0.48, 9.42], "O63": [2.99, 6.06, 5.91], "O64": [12.26, -0.52, 5.37], "O65": [0.24, 1.63, 3.11], "O66": [6.55, 5.8, 0.79], "O67": [7.2, 11.0, 8.32], "O69": [12.34, 2.77, 6.21], "O70": [12.03, 4.03, 8.83], "O71": [9.21, 5.29, 4.4], "O72": [10.4, 8.23, 7.46], "O73": [11.89, 4.34, 0.2], "O74": [6.02, 5.83, 3.71], "O75": [5.01, -0.76, 2.6], "O76": [10.32, 12.41, 7.97], "O77": [3.36, 2.14, 3.08], "O78": [2.87, 8.22, 10.18], "O79": [2.2, 11.21, 1.94], "O80": [3.3, 2.81, 6.07], "O81": [1.13, 6.54, 8.63], "O82": [11.83, 5.74, 5.98], "O83": [5.77, 8.82, 3.02], "O84": [3.26, 5.28, 2.93], "O85": [7.35, 8.71, 10.82], "O86": [1.51, 6.89, 12.04], "O87": [4.36, 0.28, 8.95], "O88": [8.18, 12.35, 3.04], "O89": [9.54, 5.48, 0.88], "O90": [2.59, 8.36, 2.69], "O91": [10.71, 2.31, 10.71], "O92": [2.31, 13.63, 12.0], "O93": [6.71, 11.16, 5.19], "O94": [6.13, 4.74, 6.54], "O95": [6.6, 7.58, 7.96], "O96": [8.93, 6.54, 9.61], "O97": [11.48, 7.95, 3.35], "O98": [3.58, 4.16, 12.08], "O99": [4.58, 8.49, 0.24], "O100": [10.34, 10.03, 10.08], "O101": [1.01, 10.44, 11.29], "O102": [10.72, 7.86, 11.96], "O103": [4.48, -1.39, 11.6], "O104": [9.4, 1.69, 6.06], "Mn105": [10.27, 3.53, 12.07]}}, {"charge": "−1", "unpaired_electrons": 5, "carriers": "on or beside the defect", "lowest_of_the_charges_tried_at_fermi_levels": "above 2.37 eV", "formation_energy_in_r2scan_ev": 5.99, "correction_included_in_hse06_ev": 0.12, "bonds_of_the_added_Mn": "O at 1.93, O at 1.99, O at 1.99 Å", "atoms_with_most_spin": [{"atom": "Mn105", "spin": 4.64}, {"atom": "O55", "spin": 0.1, "from_the_added_atom_angstrom": 2.0, "bonds": "Mn at 1.99, La at 2.29, La at 2.42, La at 2.49 Å"}], "unpaired_electrons_tried_in_either_method": [1, 3, 5], "starts": {"HSE06": 1, "r²SCAN": 14}, "largest_force_ev_per_angstrom": 0.019, "relaxed_positions_of_atoms_that_moved_over_0.15_angstrom": {"La1": [8.31, 12.26, 6.64], "La2": [6.09, -0.26, 10.57], "La3": [2.66, 11.22, 9.55], "La4": [3.99, 10.04, 3.7], "La5": [5.94, 3.67, 11.62], "La6": [11.13, 12.26, 10.05], "La7": [7.88, 4.7, 2.48], "La8": [2.8, 5.72, 10.61], "La9": [1.07, 2.6, 10.32], "La10": [10.15, 7.28, 5.13], "La12": [3.67, 0.61, 1.28], "La13": [8.53, 6.93, 11.87], "La14": [6.01, 7.28, 5.53], "La15": [1.84, 1.09, 4.86], "La16": [4.68, 2.38, 8.02], "La17": [1.58, 6.61, 4.13], "La18": [10.69, 2.37, 7.89], "La19": [7.9, 3.41, 5.62], "La20": [9.71, 10.47, 0.34], "La21": [12.33, 8.6, 10.3], "La23": [10.14, 0.48, 4.18], "La24": [6.16, 10.04, 0.77], "La25": [7.01, 5.32, 8.55], "La26": [5.09, 11.0, 6.89], "La27": [12.58, 10.03, 3.52], "La28": [4.74, 6.74, 1.89], "La29": [11.16, 3.82, 4.32], "La31": [2.51, 8.17, 7.27], "La32": [12.21, 0.45, 1.44], "La34": [11.57, 6.6, 1.22], "La35": [10.79, 5.98, 8.27], "La36": [7.9, 1.25, 1.45], "La37": [1.71, 4.35, 7.06], "La38": [5.19, 8.22, 9.84], "La39": [-0.45, 10.28, 6.58], "La40": [4.53, 4.1, 4.53], "La41": [2.48, 9.36, 0.33], "O42": [6.66, 15.32, 3.36], "O43": [10.25, 0.19, 12.68], "O44": [6.34, 3.14, 9.43], "O45": [7.82, 11.44, 11.97], "O46": [12.47, 5.12, 2.98], "O47": [4.0, 9.74, 8.36], "O48": [9.69, 10.89, 5.28], "O49": [8.03, 8.14, 5.13], "O50": [3.68, -0.35, 5.39], "O51": [5.17, 5.9, 9.97], "O52": [11.04, 11.14, 2.26], "O53": [4.32, 8.94, 5.72], "O54": [1.08, 9.87, 8.28], "O55": [7.81, 3.3, 0.42], "O56": [1.02, 8.72, 5.45], "O57": [8.21, 9.15, 1.44], "O58": [9.32, 2.65, 3.21], "O59": [9.2, 4.26, 7.51], "O60": [2.85, 3.67, 9.13], "O61": [6.41, 1.53, 6.48], "O62": [0.9, 0.47, 9.37], "O63": [2.95, 6.09, 5.98], "O64": [12.23, -0.54, 5.35], "O65": [0.19, 1.57, 3.14], "O67": [7.19, 11.01, 8.32], "O68": [5.63, 1.36, 12.24], "O69": [12.34, 2.79, 6.19], "O70": [12.0, 4.06, 8.79], "O71": [9.22, 5.27, 4.38], "O72": [10.35, 8.24, 7.39], "O73": [12.91, 4.91, -0.01], "O74": [6.0, 5.79, 3.66], "O75": [4.98, -0.78, 2.59], "O76": [10.32, 12.38, 7.91], "O77": [3.42, 2.08, 3.16], "O78": [2.86, 8.16, 10.12], "O79": [2.15, 11.27, 1.92], "O80": [3.29, 2.81, 6.14], "O81": [1.03, 6.56, 8.63], "O82": [11.85, 5.75, 5.93], "O83": [5.74, 8.82, 3.01], "O84": [3.22, 5.3, 3.09], "O85": [7.32, 8.74, 10.79], "O86": [1.4, 7.23, 12.05], "O87": [4.34, 0.25, 8.96], "O88": [8.14, 12.36, 3.09], "O90": [2.54, 8.4, 2.67], "O91": [10.65, 2.28, 10.49], "O92": [2.24, 13.77, 12.04], "O93": [6.67, 11.14, 5.19], "O94": [6.12, 4.76, 6.47], "O95": [6.59, 7.6, 7.9], "O96": [8.9, 6.54, 9.57], "O97": [11.46, 7.94, 3.32], "O98": [3.97, 4.62, 12.45], "O99": [4.56, 8.43, 0.19], "O100": [10.3, 10.04, 10.06], "O101": [0.99, 10.52, 11.25], "O102": [10.67, 7.88, 11.93], "O103": [4.37, -1.44, 11.64], "O104": [9.37, 1.68, 6.05], "Mn105": [9.83, 3.45, 11.78]}}]}